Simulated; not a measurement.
{"material": "amorphous SiO₂/largely crystalline HfO₂ with an oxide layer of 50% Be and 50% Zr", "family": "dipole layers between amorphous silica and largely crystalline hafnia", "design": {"dopant": "Zr", "codopant": "Be", "share": 50}, "added_cations_1e14_per_cm2": {"Be": 3.63, "Zr": 3.63}, "method": "Learned potentials made this structure. NEP89 quenched the two films, and PET-MAD relaxed them, and then, with every mass set to 25 u, melted the middle of the stack at 5000 K, held it at 3200 K for 4.5 ps, cooled it to 1400 K in 9 ps and then to 100 K, and relaxed it. r²SCAN at 500 eV (PAW, Γ point, dipole correction) then relaxed it for up to 12 steps, towards 0.12 eV/Å. Atoms tagged 0 stayed where the potentials put them, and those tagged 2 moved as one body. The undoped stacks' and crystalline oxides' values were calculated beforehand in the DFT code, with the same PAW files. A threshold shift is the vacuum step of a blank, which is the same stack with a layer of HfO₂, less this stack's.", "check_against_measurements": "This method missed its check: for six elements, differences between mean shifts were 0.32 V off, where 0.25 was allowed and predicting no change gives 0.44. That supports a large change's direction, and not its size. The other quantities are unchecked. No measured shift was compared for Be. No measured shift was compared for Zr.", "limits": "There is no silicon channel, gate metal or fixed charge, and the layer was put at the interface by hand. The potentials have no explicit long-range electrostatics. PET-MAD's energies favour large dipoles more than r²SCAN's do, so it probably exaggerates differences between layers. The slab's free faces can set its gap. The melt's height is fixed by an assumed volume for each oxide, which the added thickness mostly repeats.", "note": "This is one small glass. Its step scatters from glass to glass by 0.6 to 1.2 V, depending on the layer, so only the mean of many is a prediction. A state's shares are as the DFT code divides it among the atoms, and another division would give other shares.", "zero_of_the_shifts": "The blank only adds HfO₂ to HfO₂, which should shift nothing, yet its vacuum step lies 0.26 ± 0.05 V from that of the stack with no layer, for an unknown cause. So the zero of these shifts is unsure by about that much, and those from the blank were mostly more negative than the measured ones.", "threshold_shift_of_all_cells_V": {"mean": 0.034, "standard_error": 0.067, "cells": 128, "mean_from_the_stack_with_no_layer": 0.299}, "r2SCAN": {"vacuum_step_hafnia_less_silica_eV": -2.079, "slab_gap_eV": 3.557, "highest_filled_state_shares": {"Si": 0.03, "O": 0.95, "Hf": 0.0, "Be": 0.02, "Zr": 0.0}, "lowest_empty_state_shares": {"Si": 0.0, "O": 0.35, "Hf": 0.27, "Be": 0.0, "Zr": 0.37}, "threshold_shift_V": 0.535, "largest_force_left_eV_per_angstrom": 0.095, "dopants": {"Be": {"effective_coordination_number": 2.89, "oxygen_bond_angstrom": 1.538, "share_of_its_oxygens_on_Si": 0.5, "share_of_its_oxygens_on_Hf": 0.58}, "Zr": {"effective_coordination_number": 5.03, "oxygen_bond_angstrom": 2.068, "share_of_its_oxygens_on_Si": 0.2, "share_of_its_oxygens_on_Hf": 0.8}}, "Si_O_Si_bridges": 42, "oxygens_on_one_Si": 12, "O_O_bonds": 0}, "structure_from_the_learned_potentials": {"cell_angstrom": [10.5, 10.5, 28.0], "elements": "Si O Si Si Si O O O O Si O O Si O O O O O Si O O Si O O Si Si O Si O Si O O O O Si O O Si O Si O O O Si Si O Si Si Si O Si O O O Si O O O O O O O O Si O O O O O Si O O Hf O Hf O O O O O O Hf O O O Hf Hf O Hf O O Hf Hf Hf O O Hf O Hf O O Hf Hf Hf O Hf O O O Hf O O Hf Hf Hf O O O O O O Hf O O Hf O O O O O O O O O O Hf O O Hf Hf O O O O Be O Zr Zr O O Be Zr O Be O O O O O O Zr O Be O", "tags": "00001001110001000001110011011001110110111000011011000011100110111100100022121212221221212222211121112112212222112212212112211122222111111211111111111111111111111111", "positions_angstrom": [[8.664, 9.329, 6.08], [10.185, 8.838, 6.019], [7.684, 6.596, 5.933], [7.259, 2.282, 8.359], [7.928, 8.593, 11.368], [2.057, 10.131, 6.001], [5.978, 1.662, 7.565], [9.171, 6.096, 14.478], [2.675, 5.23, 11.33], [2.78, 2.38, 8.917], [9.453, 3.037, 5.086], [3.985, 9.291, 7.476], [4.941, 5.082, 6.106], [1.265, 5.934, 15.101], [10.035, 4.465, 7.335], [1.264, 8.725, 8.065], [8.048, 9.364, 7.6], [1.68, 3.224, 8.132], [7.469, 8.053, 8.4], [4.903, 9.549, 12.949], [3.275, 7.594, 9.222], [4.26, 0.595, 13.128], [6.226, 5.941, 5.59], [8.746, 0.332, 5.47], [5.24, 4.38, 9.059], [4.199, 5.647, 11.712], [8.416, 2.32, 7.244], [6.856, 1.729, 13.571], [4.12, 3.209, 9.223], [5.539, 1.998, 6.019], [4.389, 0.881, 5.749], [7.039, 5.543, 15.47], [1.054, 7.306, 10.457], [7.744, 1.574, 9.682], [3.386, 0.126, 6.79], [2.095, 1.907, 10.286], [0.549, 4.893, 9.815], [2.026, 5.938, 5.954], [7.508, 10.112, 11.387], [5.136, 8.468, 11.67], [6.715, 3.769, 8.836], [6.88, 1.986, 5.097], [7.811, 8.13, 5.332], [4.512, 8.522, 8.777], [0.859, 4.606, 8.249], [0.397, 5.73, 12.423], [1.79, 0.592, 11.141], [1.22, 8.806, 6.443], [1.184, 5.789, 11.011], [5.14, 5.272, 10.429], [9.922, 4.499, 5.706], [8.8, 5.603, 5.311], [1.813, 5.718, 7.554], [5.887, 7.891, 8.259], [0.198, 6.304, 13.904], [0.362, 0.756, 11.841], [3.495, 3.504, 15.504], [4.932, 5.23, 7.71], [3.539, 5.602, 5.488], [1.963, 9.714, 10.329], [2.95, 0.625, 12.281], [0.9, 5.006, 5.19], [4.911, 9.221, 10.242], [1.841, 8.326, 9.505], [8.112, 8.009, 9.859], [9.172, 8.244, 12.286], [4.967, 3.49, 5.795], [1.839, 7.519, 5.7], [4.084, 0.626, 14.747], [8.409, 1.913, 5.672], [7.998, 6.759, 7.547], [3.024, 1.074, 8.034], [6.249, 5.275, 21.388], [7.361, 3.525, 21.098], [5.021, 0.008, 18.65], [10.082, 0.022, 20.9], [1.251, 3.198, 16.93], [7.692, 1.776, 22.912], [9.101, 1.915, 15.513], [4.883, 1.772, 22.864], [10.081, 3.518, 20.896], [3.585, 0.022, 22.487], [8.349, 7.022, 18.428], [2.113, 0.021, 21.095], [7.363, 0.027, 21.098], [1.501, 8.222, 15.731], [0.998, 1.772, 21.377], [7.172, 8.206, 15.066], [0.999, 8.772, 21.38], [2.441, 8.773, 22.909], [2.44, 1.775, 22.903], [8.837, 3.522, 22.485], [0.999, 5.271, 21.378], [4.102, 7.701, 17.315], [9.882, 0.032, 17.862], [5.952, 7.036, 17.766], [6.25, 8.776, 21.386], [6.162, 1.63, 19.298], [5.609, 9.377, 15.03], [5.886, 3.801, 16.993], [4.833, 0.025, 20.904], [10.351, 7.125, 18.534], [2.408, 4.936, 16.654], [8.836, 0.024, 22.487], [7.694, 5.273, 22.914], [10.418, 3.361, 18.542], [10.135, 1.773, 22.856], [4.884, 5.274, 22.862], [2.112, 7.022, 21.096], [6.247, 1.775, 21.387], [1.426, 1.645, 14.426], [3.335, 4.506, 18.348], [3.586, 7.021, 22.488], [3.583, 3.522, 22.487], [1.494, 10.395, 18.518], [10.08, 7.021, 20.896], [4.883, 8.772, 22.859], [2.116, 7.013, 17.349], [2.44, 5.272, 22.908], [7.365, 0.222, 17.358], [3.354, 9.298, 18.652], [8.839, 7.023, 22.488], [7.693, 8.779, 22.913], [0.519, 5.265, 19.005], [4.864, 3.366, 18.699], [4.181, 5.899, 16.097], [4.832, 7.023, 20.903], [10.135, 5.27, 22.853], [4.832, 3.522, 20.904], [2.112, 3.524, 21.091], [10.135, 8.768, 22.855], [6.576, 9.117, 19.287], [3.826, 1.535, 17.92], [0.756, 8.731, 19.301], [5.224, 9.452, 16.949], [8.29, 0.509, 19.068], [9.026, 4.421, 17.126], [7.361, 7.026, 21.103], [8.65, 3.972, 15.143], [5.194, 4.539, 15.006], [1.058, 1.744, 19.235], [9.95, 3.62, 13.784], [6.227, 4.852, 19.294], [0.577, 7.946, 13.916], [9.964, 8.918, 13.329], [6.896, 0.442, 14.612], [10.168, 1.637, 13.502], [2.596, 1.698, 15.905], [5.427, 1.652, 12.76], [6.839, 3.163, 14.401], [7.831, 1.024, 11.053], [7.166, 5.335, 17.651], [1.743, 10.237, 16.535], [7.81, 6.822, 14.894], [8.774, 2.334, 18.892], [4.095, 7.271, 11.924], [4.735, 5.019, 13.121], [6.579, 7.809, 11.929], [10.295, 8.062, 16.728], [3.603, 8.346, 15.452], [8.84, 0.039, 16.035], [8.108, 1.77, 12.548], [7.004, 7.844, 18.555], [9.762, 10.153, 14.245]]}, "structure_after_r2SCAN": {"cell_angstrom": [10.5, 10.5, 28.0], "elements": "Si O Si Si Si O O O O Si O O Si O O O O O Si O O Si O O Si Si O Si O Si O O O O Si O O Si O Si O O O Si Si O Si Si Si O Si O O O Si O O O O O O O O Si O O O O O Si O O Hf O Hf O O O O O O Hf O O O Hf Hf O Hf O O Hf Hf Hf O O Hf O Hf O O Hf Hf Hf O Hf O O O Hf O O Hf Hf Hf O O O O O O Hf O O Hf O O O O O O O O O O Hf O O Hf Hf O O O O Be O Zr Zr O O Be Zr O Be O O O O O O Zr O Be O", "tags": "00001001110001000001110011011001110110111000011011000011100110111100100022121212221221212222211121112112212222112212212112211122222111111211111111111111111111111111", "positions_angstrom": [[8.664, 9.329, 6.08], [10.185, 8.838, 6.019], [7.684, 6.596, 5.933], [7.259, 2.282, 8.359], [7.859, 8.534, 11.358], [2.057, 10.131, 6.001], [5.978, 1.662, 7.565], [9.126, 6.061, 14.402], [2.634, 5.19, 11.257], [2.785, 2.382, 8.908], [9.453, 3.037, 5.086], [3.985, 9.291, 7.476], [4.941, 5.082, 6.106], [1.207, 5.882, 15.014], [10.035, 4.465, 7.335], [1.264, 8.725, 8.065], [8.048, 9.364, 7.6], [1.68, 3.224, 8.132], [7.469, 8.053, 8.4], [4.826, 9.506, 12.897], [3.28, 7.578, 9.209], [4.181, 0.548, 13.067], [6.226, 5.941, 5.59], [8.746, 0.332, 5.47], [5.244, 4.375, 9.044], [4.146, 5.626, 11.644], [8.416, 2.32, 7.244], [6.77, 1.672, 13.473], [4.127, 3.205, 9.212], [5.539, 1.998, 6.019], [4.389, 0.881, 5.749], [6.983, 5.493, 15.35], [1.049, 7.292, 10.438], [7.735, 1.538, 9.665], [3.386, 0.126, 6.79], [2.123, 1.901, 10.289], [0.49, 4.878, 9.794], [2.026, 5.938, 5.954], [7.436, 10.052, 11.373], [5.072, 8.431, 11.635], [6.722, 3.764, 8.846], [6.88, 1.986, 5.097], [7.811, 8.13, 5.332], [4.512, 8.522, 8.777], [0.859, 4.606, 8.249], [0.348, 5.68, 12.362], [1.739, 0.574, 11.09], [1.22, 8.806, 6.443], [1.146, 5.767, 10.967], [5.134, 5.284, 10.399], [9.922, 4.499, 5.706], [8.8, 5.603, 5.311], [1.813, 5.718, 7.554], [5.887, 7.891, 8.259], [0.144, 6.271, 13.826], [0.273, 0.73, 11.72], [3.434, 3.448, 15.38], [4.932, 5.23, 7.71], [3.539, 5.602, 5.488], [1.962, 9.696, 10.307], [2.834, 0.563, 12.292], [0.9, 5.006, 5.19], [4.881, 9.226, 10.234], [1.845, 8.307, 9.49], [8.092, 7.969, 9.86], [9.083, 8.163, 12.29], [4.967, 3.49, 5.795], [1.839, 7.519, 5.7], [4.027, 0.589, 14.685], [8.409, 1.913, 5.672], [7.998, 6.759, 7.547], [3.024, 1.074, 8.034], [6.188, 5.209, 21.255], [7.3, 3.459, 20.964], [4.959, -0.047, 18.509], [10.021, -0.043, 20.767], [1.193, 3.152, 16.815], [7.63, 1.71, 22.778], [9.009, 1.874, 15.408], [4.822, 1.707, 22.73], [10.02, 3.452, 20.762], [3.524, -0.044, 22.353], [8.301, 6.974, 18.299], [2.052, -0.044, 20.961], [7.301, -0.039, 20.965], [1.453, 8.185, 15.625], [0.936, 1.706, 21.244], [7.124, 8.154, 14.986], [0.938, 8.706, 21.246], [2.38, 8.707, 22.776], [2.379, 1.709, 22.77], [8.776, 3.456, 22.351], [0.938, 5.205, 21.245], [4.036, 7.628, 17.212], [9.797, -0.034, 17.73], [5.885, 6.964, 17.68], [6.189, 8.711, 21.253], [6.1, 1.567, 19.173], [5.554, 9.311, 14.936], [5.84, 3.747, 16.876], [4.772, -0.041, 20.77], [10.308, 7.053, 18.398], [2.357, 4.874, 16.538], [8.775, -0.041, 22.353], [7.632, 5.208, 22.78], [10.345, 3.299, 18.411], [10.074, 1.707, 22.723], [4.822, 5.208, 22.729], [2.05, 6.956, 20.962], [6.186, 1.71, 21.254], [1.348, 1.621, 14.328], [3.305, 4.452, 18.224], [3.524, 6.956, 22.354], [3.522, 3.456, 22.353], [1.416, 10.33, 18.399], [10.019, 6.955, 20.763], [4.822, 8.706, 22.726], [2.052, 6.943, 17.247], [2.379, 5.206, 22.775], [7.268, 0.181, 17.235], [3.286, 9.245, 18.526], [8.778, 6.957, 22.354], [7.632, 8.713, 22.78], [0.469, 5.188, 18.888], [4.82, 3.299, 18.568], [4.132, 5.843, 15.991], [4.771, 6.957, 20.77], [10.074, 5.205, 22.72], [4.771, 3.457, 20.771], [2.051, 3.458, 20.958], [10.074, 8.702, 22.722], [6.529, 9.058, 19.158], [3.774, 1.484, 17.793], [0.69, 8.659, 19.171], [5.178, 9.357, 16.846], [8.21, 0.438, 18.938], [8.968, 4.357, 17.017], [7.3, 6.96, 20.97], [8.571, 3.913, 15.03], [5.128, 4.479, 14.901], [0.994, 1.676, 19.103], [9.854, 3.568, 13.662], [6.193, 4.777, 19.169], [0.549, 7.906, 13.814], [9.922, 8.873, 13.264], [6.818, 0.393, 14.518], [10.1, 1.594, 13.396], [2.524, 1.65, 15.802], [5.348, 1.591, 12.654], [6.756, 3.102, 14.293], [7.79, 0.954, 11.016], [7.106, 5.292, 17.528], [1.684, 10.192, 16.422], [7.761, 6.771, 14.783], [8.715, 2.254, 18.79], [4.02, 7.245, 11.882], [4.667, 4.981, 13.042], [6.503, 7.753, 11.904], [10.246, 8.006, 16.61], [3.544, 8.286, 15.352], [8.747, -0.01, 15.915], [8.038, 1.709, 12.477], [6.956, 7.782, 18.432], [9.721, 10.11, 14.156]]}, "run_times": ["melt and quench of 2 cells with the learned potential PET-MAD, 64 runs (164 atoms): 2,131 to 5,766 s each on 4 vCPUs (AMD EPYC, Intel Xeon).", "r²SCAN relaxation, 128 runs (164 atoms): 101 to 643 s each on 16 vCPUs (AMD EPYC, Intel Xeon).", "HSE06 single point, 4 runs (164 atoms): 531 to 794 s each on 16 vCPUs (AMD EPYC, Intel Xeon)."]}